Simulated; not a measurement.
{"formula": "Nb5Pd4P4", "space_group": "I4/m", "property": "surface energy and work function", "of": {"face": "(1 1 0)", "termination": "Pd, with NbP at 1.27 Å beneath it as cut"}, "method": {"name": "r²SCAN on a slab", "program": "dft", "known_error": "In our r²SCAN tests, work functions were 0.2 eV too low on average and up to 0.7 (37 faces of 16 crystals), and five elements' mean surface energies within 21% of measurement; compounds' are untested."}, "notes": ["The surface stress is rough: in our test on one face of a metal, it went from 0.8 to 1.9 N/m with the mesh and the thickness.", "The slab is bare and stoichiometric. A learned potential (PET-OMat) chose its cut and starting positions, from which r²SCAN relaxed it. A reconstruction may have been missed, and no other thickness was tried."], "structure": {"cell": {"a": 10.383, "c": 3.623}, "sites": [["Nb", "2a", 0, 0, 0], ["Nb", "8h", 0.3125, 0.3778, 0], ["Pd", "8h", 0.1155, 0.5955, 0], ["P", "8h", 0.0594, 0.2437, 0]], "relaxed_in": "r²SCAN", "starting_structure": "a measured one from the Crystallography Open Database", "slab": {"atoms": 26, "thickness_A": 14.7, "surface_cell": {"a": 3.62, "b": 7.56, "gamma": 76.1}}}, "values": {"surface_energy_J_per_m2": 1.59, "work_function_eV": 4.12, "tensile_surface_stress_averaged_over_directions_N_per_m": 1.2, "outer_atoms_move_out_from_slab_middle_A": {"Pd": -0.14}}, "ground_state": {"method": "r²SCAN", "program": "dft", "energy_above_hull_meV_per_atom": 18, "magnetic_order": "none"}, "notes_on_the_results": {"notes": ["The cut breaks 15.0 Nb–Pd (2.89 Å), 15.0 Pd–Pd (2.85 Å), 7.5 Nb–Nb (3.46 Å), 7.5 Nb–P (2.97 Å) and 7.5 Pd–P (2.47 Å) bonds per nm², for the two new faces together.", "Another cut of this face gives 1.58 J/m², as the mean of its two sides.", "Another cut of this face gives 1.59 J/m², as the mean of its two sides."]}, "run_times": {"this_property": ["The learned potential PET-OMat, first guess at the structure, which DFT may not use (13 atoms): 9 s on 4 vCPUs (AMD EPYC).", "The learned potential PET-OMat, screening and relaxations of candidate slabs, 3 runs (at most 112 atoms): from 47 s (1 face) to 2.6 min (14 faces) on 16 vCPUs, summing to 4.5 min.", "r²SCAN relaxation in a fixed cell, 2 runs (26 atoms, cell with vacuum, 6 steps): 2.6 min (40 k-points) and 4.0 min (50 k-points) on 4 vCPUs (Intel Xeon 6975P-C).", "r²SCAN relaxation in a fixed cell (52 atoms, 30 k-points, cell with vacuum, 5 steps): 1.9 min on 16 vCPUs (AMD EPYC).", "r²SCAN single point, 5 runs: from 42 s (13 atoms, 1,296 k-points) to 5.9 min (52 atoms, 60 k-points, cell with vacuum) on 4 vCPUs, summing to 17 min.", "r²SCAN single point, 2 runs (26 atoms): 3 s (90 k-points, cell with vacuum) and 5 s (540 k-points) on one H100 GPU.", "r²SCAN relaxation in a fixed cell, 2 runs (cell with vacuum): 38 s (26 atoms, 50 k-points, 5 steps) and 93 s (78 atoms, 16 k-points, 8 steps) on 16 vCPUs (AMD EPYC).", "r²SCAN single point, 2 runs (cell with vacuum): 56 s (26 atoms, 120 k-points) and 87 s (78 atoms, 36 k-points) on 16 vCPUs (AMD EPYC).", "Together these used 4.5 vCPU-hours and 9 s of an H100.", "These runs were for 5 cuts of its faces together."]}}